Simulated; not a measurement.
{"formula": "Tm2Cr2C3", "space_group": "C2/m", "property": "phonon-limited electrical resistivity", "method": {"name": "An attempt at harmonic phonons and their coupling to the electrons by linear response in r²SCAN, without spin–orbit coupling, and then at the Boltzmann equation, whose result our own script scales to the converged plasma energy", "program": "our DFT code", "known_error": "In our tests it gave 0.35 to 1.6 times the measured resistivities of 37 compounds, and typically 0.85 times, but no crystal in those tests has 4f moments."}, "notes": ["The 4f moments of Tm, which would scatter the carriers too, are left out.", "The remaining notes are on the crystal's structure and ground state.", "Tm is calculated as trivalent, with its 4f electrons held in the core, so their moment and levels are left out. Its PAW file is pslibrary's, regenerated with an added f projector that was set by agreement with VASP.", "r²SCAN can give a metal moments that are too large, or that the real one lacks, and can choose the wrong order."], "caution": "Some of these results are doubtful; see the notes after them.", "structure": {"cell": {"a": 10.384, "b": 3.335, "c": 5.453, "beta": 106.21}, "sites": [["Tm", "4i", 0.3923, 0, 0.6839], ["Cr", "4i", 0.1551, 0, 0.8857], ["C", "2a", 0, 0, 0], ["C", "4i", 0.2834, 0, 0.2338]], "relaxed_in": "r²SCAN", "starting_structure": "a calculated one from the Materials Project"}, "values": {"resistivity_300K_microohm_cm": null}, "ground_state": {"method": "r²SCAN", "program": "our DFT code", "energy_above_hull_meV_per_atom": 0, "magnetic_order_without_4f_moments": "antiferromagnetic"}, "notes_on_the_results": {"notes": ["No value is given. The ground state has moments, which a run in PBEsol didn't keep, and this calculation is of the crystal without them.", "The run's numbers follow all the same. They may be far off.", "Our DFT code relaxed the crystal again in r²SCAN, where its volume is 0.9% smaller. Linear response gave its harmonic phonons and their coupling to the electrons, on a mesh that stands for a supercell 12 Å wide. The electrons' smearing of 0.4 eV, with which the phonons were calculated, can hide a weak charge-density wave. For the sums over the Fermi surface, the phonons and their coupling were interpolated onto a much denser mesh.", "By the Boltzmann equation, phonons give a perfect crystal 84.7 μΩ cm at 300 K, as the inverse of its mean conductivity. Its principal values are 69.3 along b, 70.8 at 33° to c and 146 at 49° to a.", "Carriers, in r²SCAN: a plasma energy of 2.38 eV, 0.57 states per eV per atom at the Fermi level, and a root mean square speed of 0.22 × 10⁶ m/s. The plasma energy is a root mean square over directions. Its principal values are 1.85 at 53° to a, 2.56 along b and 2.65 at 37° to c.", "Scattering: λ = 0.58, and λ_tr = 0.56 with each collision counted by how much it turns the current. Half of λ_tr comes from phonons under 28.7 meV. The lifetime, by Drude's formula, is 10.2 fs.", "In μΩ cm, the resistivity is 1207 λ_tr over the square of the plasma energy in eV, times 0.81 for how fully 300 K excites the phonons, and times 0.87 for the rest: the current favours the states that scatter least, and the bands change within kT of the Fermi level. With only the temperature and the phonons' excitation changed, as in Ziman's formula, it rises by 0.448% per K at 300 K, and falls to 8.82 μΩ cm at 77 K, where that formula errs high. Half of the resistivity at 77 K comes from phonons under 13.3 meV.", "The mean free path, weighted by the current, is 2.99 nm. That is so short that a real crystal's resistivity would begin to saturate, below this value. A square wire 8 nm wide along b, the best of three directions at right angles, would have 92.2 μΩ cm, if its walls scatter every electron diffusely. Wires in other directions may differ: in our two tests on cubic metals, they gave up to 7% more in NiAl, and about twice as much in ReO₃.", "By Drude's formula, the resistivity is scaled from the plasma energy on the Fermi surface's mesh to the converged one. The mean free path isn't scaled, and its change with the mesh isn't given. With an eighth of the points on the mesh for the Fermi surface, the resistivity comes out 1% lower, and the wire's differs by 1%. The full mesh's density of states is within 3% of the converged one. The phonons' own mesh wasn't refined. At q = (0, 0, 0.5), q = (0.5, 0.5, 0) and q = (1, 0, −0.5) in the reciprocal axes of the cell that is given, where a distortion would double the primitive cell, the phonons are merely interpolated, so an instability there could be missed."]}, "run_times": {"this_property": ["Our DFT code, r²SCAN single point, 2 runs (7 atoms): 17 s (120 k-points) and 57 s (972 k-points) on 4 vCPUs (Intel Xeon).", "Our DFT code, r²SCAN relaxation (7 atoms, 432 k-points, 6 steps): 14 s on 16 vCPUs (Intel Xeon).", "Our DFT code, r²SCAN DFPT electron–phonon coupling with its ground state, Boltzmann resistivity and Eliashberg equations (7 atoms, 432 k-points, 16-point q-mesh, 8,192-point fine k- and q-mesh): 67 min on 60 vCPUs (Intel Xeon).", "Together these used 67 vCPU-hours."]}}